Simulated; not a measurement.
{"formula": "LiTl2CuTe2", "space_group": "Ibam", "property": "relaxed structure and formation energy", "method": {"name": "r²SCAN+rVV10", "program": "our DFT code"}, "notes": ["A learned potential took the relaxation's first steps, and DFT finished it. No distortion of lower symmetry was looked for, except any that an order of spins or orbitals brings, so the crystal may be unstable against one.", "The values with spin–orbit coupling rest on a further run, with no atom moved. All the others leave it out. In our tests on six compounds, our DFT code and VASP differed by 0.01 eV per atom on average in the coupling's effect on the formation energy.", "The hull is built from a list of measured and predicted phases of these elements, in the same method. Most of those were relaxed by a learned potential and then loosely by DFT, which in a few left the potential's cell as it was.", "In our tests the cohesive energies of 22 transition metals missed by 0.4 eV per atom on average, and a compound carries its elements' errors in proportion.", "Without spin–orbit coupling, which lowers free atoms of Tl, Pb, Bi and Po, the cohesive energy is too high.", "The formation energy is relative to bcc Li, hcp Tl, fcc Cu and trigonal Te.", "Our list of phases has no other structure of this formula, so none was compared.", "r²SCAN+rVV10 puts Cu's and Ag's filled d levels too high, so such a compound's gap is typically 0.6 to 1.1 eV too narrow, and can close.", "With spin–orbit coupling a gap in r²SCAN+rVV10 is usually too narrow, so it needn't be nearer the real one than the gap without."], "caution": "Some of these results are doubtful; see the notes after them.", "values": {"formation_energy_eV_per_atom": -0.438, "energy_above_hull_meV_per_atom": 50, "cohesive_energy_eV_per_atom": 3.02, "band_gap_eV": 0.67, "gap_is_direct": true, "least_direct_gap_eV": 0.67, "density_g_per_cm3": 7.54, "volume_Å3_per_atom": 26.96, "magnetic_order": "none", "formation_energy_with_spin_orbit_eV_per_atom": -0.396, "band_gap_with_spin_orbit_eV": 0.53, "least_direct_gap_with_spin_orbit_eV": 0.56, "dimensions_of_bonding": 3, "is_polar": false, "nearest_neighbours_Å": {"Cu–Te": 2.69, "Li–Te": 2.79, "Tl–Te": 3.34}, "neighbours": {"Li": "4 Te at 2.79 Å, 2 Li at 3.25 Å, 2 Cu at 3.25 Å and 4 Tl at 3.48 Å [LiTe₄ tetrahedron, angles 104 to 116°]", "Tl": "5 Te at 3.34 to 3.57 Å, 2 Cu at 3.46 Å and 2 Li at 3.48 Å [1 more Te at 4.08 Å]", "Cu": "4 Te at 2.69 Å, 2 Cu at 3.25 Å, 2 Li at 3.25 Å and 4 Tl at 3.46 Å [CuTe₄ tetrahedron, angles 106 to 113°]", "Te": "2 Cu at 2.69 Å, 2 Li at 2.79 Å and 5 Tl at 3.34 to 3.57 Å"}, "lowest_mixture_of_other_formulas": [{"formula": "Tl5Te3", "space_group": "I4/mcm", "share_of_atoms": 0.476, "formation_energy_eV_per_atom": -0.338, "structure_is_from": "the Materials Project"}, {"formula": "Li2Te", "space_group": "Fm-3m", "share_of_atoms": 0.25, "formation_energy_eV_per_atom": -1.178, "structure_is_from": "the Materials Project"}, {"formula": "TlCu2Te2", "space_group": "I4/mmm", "share_of_atoms": 0.179, "formation_energy_eV_per_atom": -0.184, "structure_is_from": "the Materials Project"}, {"formula": "Cu", "share_of_atoms": 0.095}], "energy_above_that_mixture_meV_per_atom": 50}, "structure": {"cell": {"a": 6.507, "b": 15.294, "c": 6.501}, "sites": [["Li", "4a", 0, 0, 0.25], ["Tl", "8j", 0.247, 0.3304, 0], ["Cu", "4b", 0.5, 0, 0.25], ["Te", "8j", 0.2365, 0.5973, 0]], "relaxed_in": "r²SCAN+rVV10", "before_relaxation": {"source": "a calculated one from the Alexandria database", "space_group": "Ibam", "cell": {"a": 6.622, "b": 15.411, "c": 6.634}, "sites": [["Li", "4a", 0, 0, 0.25], ["Tl", "8j", 0.247, 0.3346, 0], ["Cu", "4b", 0.5, 0, 0.25], ["Te", "8j", 0.2359, 0.597, 0]]}}, "notes_on_the_results": {"notes": ["With a gap as narrow as this crystal's, r²SCAN+rVV10 can put the wrong valley lowest, as it does in Ge.", "Through its 4 Te, Li shares edges with 2 Li, 4 Tl and 2 Cu, and corners with 12 Tl and 4 Cu. Through its 5 Te, Tl shares edges with 2 Li, 8 Tl and 2 Cu, and corners with 6 Li, 4 Tl (Tl–Te–Tl 142°) and 6 Cu. Through its 4 Te, Cu shares edges with 2 Li, 4 Tl and 2 Cu, and corners with 4 Li and 12 Tl.", "No moments survive from a start with parallel spins.", "The band gap is direct, at a point near k = (0, 0, 0.32). The valence bands are as high at a point near k = (0.39, 0, 0.38), to within 0.01 eV. Here k is in the reciprocal axes of the conventional cell.", "Spin–orbit coupling changes the gap by at most a third, and on average narrows the direct gaps by under a third of the least one, so the bands are taken not to be inverted by it."], "on_the_method": {"known_error": "On compounds with a large volume per atom in our tests, it missed measured formation enthalpies by 0.06 eV per atom and volumes by 1.7% on average. Its competing phases and elements may have used any of our builds. Put on one zero, their energies agreed within 0.13 meV per atom in nine of ten, but about one magnetic run in fifty ended in another state."}}, "run_times": {"relaxation_and_ground_state": ["The learned potential PET-MAD, first guess at the structure, which DFT may not use (12 atoms): 20 s on 4 vCPUs (Intel Xeon).", "Our DFT code, r²SCAN+rVV10 single point, 3 runs (12 atoms): from 8 s (36 k-points) to 31 s (128 k-points) on 4 vCPUs (Intel Xeon), summing to 59 s.", "Our DFT code, r²SCAN+rVV10 relaxation (12 atoms, 32 k-points, 8 steps): 36 s on 4 vCPUs (Intel Xeon).", "Our DFT code, r²SCAN+rVV10 relaxation, 2 runs (12 atoms): 9 s (120 k-points, 2 steps) and 20 s (64 k-points, 7 steps) on 16 vCPUs (Intel Xeon).", "Our DFT code, r²SCAN+rVV10 single point with band energies, 3 runs (12 atoms, 64 k-points): from 4 s (bands at 27 k-points) to 20 s (bands at 97 k-points) on 16 vCPUs, summing to 30 s.", "Our DFT code, r²SCAN+rVV10+SOC single point with band energies, 2 runs (12 atoms, 36 k-points): 24 s (bands at 13 k-points) and 25 s (with a search for the band edges over many further k-points) on 16 vCPUs (Intel Xeon).", "Together these used 36 vCPU-minutes."]}}